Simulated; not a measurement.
{"formula": "CaPuO2Br", "space_group": "P2_1/m", "property": "refractive index and optical absorption", "method": {"name": "r²SCAN by independent particles, moved to HSE06's gap, without excitons, local fields, phonons or spin–orbit coupling", "program": "dft", "known_error": "We have no test on magnets, and in our tests on 54 other crystals with direct gaps over 1.2 eV, it missed the refractive index measured below the gap by 3% on average."}, "notes": ["Spin–orbit coupling, which is left out, splits a partly filled f shell, and may change the gap and this spectrum markedly.", "The onsets share the error of HSE06's gap. We have no test on such magnets, and in our tests on four magnetic dioxides of actinides HSE06 missed the measured gap by 0.3 eV on average.", "The remaining notes are on the crystal's structure and ground state.", "A partly filled 5f shell has several states in r²SCAN, and a calculation can end in one that is up to 0.1 eV per atom above the lowest, with another gap and another ranking of the magnetic orders.", "r²SCAN puts the filled 5f levels of plutonium too high and the empty ones too low, so the real gap may be much wider than r²SCAN's, as it was by 1.5 to 2 eV in our tests of three dioxides.", "With spin–orbit coupling a gap in r²SCAN is usually too narrow, so it needn't be nearer the real one than the gap without.", "r²SCAN can choose the wrong magnetic order, or give one to a crystal that really has none."], "caution": "Some of these results are doubtful; see the notes after them.", "structure": {"cell": {"a": 6.68, "b": 4.205, "c": 7.842, "beta": 104.42}, "sites": [["Ca", "2e", 0.1428, 0.25, 0.4065], ["Pu", "2e", 0.1705, 0.25, 0.908], ["O", "2e", 0.9674, 0.25, 0.1068], ["O", "2e", 0.9914, 0.25, 0.6366], ["Br", "2e", 0.5293, 0.25, 0.2612]], "relaxed_in": "r²SCAN", "starting_structure": "a calculated one from the Open Quantum Materials Database"}, "values": {"refractive_index_at_long_wavelengths": 1.93, "electronic_permittivity": 3.73, "refractive_index_at_589_nm": 2.02, "refractive_index_at_589_nm_by_polarisation": {"at 44° from a": 1.93, "at 30° from c": 2.01, "along b": 2.12}, "birefringence_at_long_wavelengths": 0.098, "birefringence_at_589_nm": 0.184, "abbe_number": null, "onset_of_direct_absorption_at_1_per_μm_eV": 2.61, "onset_above_band_gap_eV": 0.05, "onset_of_direct_absorption_at_10_per_μm_eV": 2.67, "direct_absorption_at_589_nm_per_μm": 0, "efficiency_of_an_ideal_solar_cell_0.5_μm_thick_by_direct_absorption_percent": 10.3}, "ground_state": {"method": "r²SCAN", "program": "dft", "energy_above_hull_meV_per_atom": 27, "magnetic_order": "antiferromagnetic", "kind_of_order_is_decided_in_this_method": false}, "notes_on_the_results": {"notes": ["Every transition is moved up by 1.87 eV, which makes the least direct gap 2.57 eV, as in HSE06. That is also its band gap.", "The transition across r²SCAN's least direct gap is forbidden or nearly so: its Kane energy 2|p|²/m is under 0.01 eV. No transition at that point up to 3.0 eV higher has a mean Kane energy of 1 eV.", "Some polarisation reaches 1 per μm at 2.60 eV, and at 2.99 eV all of them do, a spread of 0.39 eV. The first polarisation lies at 33° from a and the last at 33° from c, 76° apart.", "Up to 10 eV, the mean ε₂, smoothed by 0.1 eV, has 5 peaks, of which the lowest in energy and the most prominent are 1.1 at 2.7 eV, 1.2 at 3.3 eV, 1.0 at 4.8 eV and 1.7 at 6.5 eV.", "The mean index rises by 0.1924 from 656 to 486 nm, for an Abbe number of 5.3, which doesn't count, since the crystal absorbs at or near those wavelengths.", "Sunlight (AM1.5G) offers 5.4 mA/cm² above the band gap of 2.57 eV, of which a film 500 nm thick on a mirror, with no reflection at its front, absorbs 4.9. With only the radiative loss of a perfect absorber with that gap, a film's efficiency would be 10.3%. That is as uncertain as the absorption near the edge.", "The shift exceeds the gap that it corrects, so the strength of the absorption near the edge is uncertain. Where that absorption is strong, the index is uncertain too, even at long wavelengths. In a magnet one shift for all transitions is crude, and those within an ion's own shell, which colour many such crystals, are missing. With Pu, spin–orbit coupling could lower the edge by anything from almost nothing to about 1.2 eV, and no value from this spectrum is corrected for that. If p, d or f levels of Pu form a band edge, spin–orbit coupling mixes them, which can brighten a weak or forbidden transition, though not one that parity forbids, and can shrink the spread between polarisations. r²SCAN misplaces the f levels of Pu, so the transitions from or to them are unreliable.", "The remaining notes are on the crystal's structure and ground state.", "The ground state's moments on plutonium are the spins alone, without the orbital moments that spin–orbit coupling brings. The real moments on plutonium, and their order, may be quite different, or they may vanish.", "The magnetic order is undecided, since the lowest states are too close to rank with confidence."]}, "run_times": {"this_property": ["HSE06 single point with band energies, 2 runs (20 atoms, 18 k-points, bands at 8 k-points, spin-polarised): 8.2 to 15 min each on 16 vCPUs.", "PBEsol+U single point, 2 runs (20 atoms, 8 k-points, spin-polarised): 19 to 33 s each on 4 vCPUs (Intel Xeon).", "PBEsol+U search for the lowest filling of the orbitals (20 atoms, 8 k-points, spin-polarised, light settings): 2.7 min on 4 vCPUs (Intel Xeon).", "r²SCAN single point with independent-particle optics, 2 runs (20 atoms, 100 k-points, spin-polarised): 1.9 min (1 k-point for the optics, 97 empty bands) and 24 min (149 empty bands, k·p interpolation between the k-points) on 16 vCPUs (Intel Xeon).", "Together these used 13 vCPU-hours."]}}